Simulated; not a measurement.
{"formula": "NbRh3", "space_group": "Pm-3m", "property": "the elastic constants, and the bulk, shear and Young's moduli", "method": {"name": "small strains, starting from the crystal as relaxed in r²SCAN+rVV10", "program": "our DFT code", "run_in": "r²SCAN+rVV10", "as_run": ["Our DFT code strained the relaxed crystal, in r²SCAN+rVV10."], "in_general": "The cell is strained slightly along each independent direction, its atoms are relaxed, and the elastic constants are read from the stresses, in the ground state's own method and magnetic order. The moduli are Hill's means for a dense polycrystal at 0 K. They say how a perfect crystal gives at first, and nothing of when it yields or breaks. Our DFT code, VASP or ABINIT gives the forces and stresses, and our own scripts fit the constants to them. Outside our DFT code they also relax the atoms, and they correct VASP's stress for its cutoff."}, "notes": ["Our DFT code strained the relaxed crystal, in r²SCAN+rVV10."], "structure": {"cell": {"a": 3.855}, "sites": [["Nb", "1a", 0, 0, 0], ["Rh", "3c", 0, 0.5, 0.5]], "relaxed_in": "r²SCAN+rVV10", "starting_structure": "a measured one from the Crystallography Open Database"}, "values": {"bulk_modulus_in_GPa": 283, "shear_modulus_in_GPa": 164, "Young's_modulus_in_GPa": 413}, "notes_on_the_results": {"notes": ["Elastic constants in GPa (atoms relaxed under strains of about 2%): C₁₁ = 445, C₁₂ = 202, C₄₄ = 201.", "A polycrystal, by Hill's mean: bulk modulus 283 GPa, shear modulus 164 GPa, Young's modulus 413 GPa, Poisson's ratio 0.26."]}, "run_times": {"this_calculation": ["Our DFT code, r²SCAN+rVV10 relaxation in a fixed cell for the elastic constants, 2 runs (4 atoms, 19×19×19 k-mesh, 1 step): 11 to 16 s each on 16 vCPUs (AMD EPYC)."]}}